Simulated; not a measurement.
{"formula": "MnS2", "space_group": "Pa-3", "property": "the elastic constants, and the bulk, shear and Young's moduli", "method": {"name": "small strains, starting from the crystal as relaxed in PBE", "program": "our DFT code", "run_in": "PBE", "as_run": ["Our DFT code strained the relaxed crystal, in PBE."], "in_general": "The cell is strained slightly along each independent direction, its atoms are relaxed, and the elastic constants are read from the stresses, in the ground state's own method and magnetic order. The moduli are Hill's means for a dense polycrystal at 0 K. They say how a perfect crystal gives at first, and nothing of when it yields or breaks. Our DFT code, VASP or ABINIT gives the forces and stresses, and our own scripts fit the constants to them. Outside our DFT code they also relax the atoms, and they correct VASP's stress for its cutoff."}, "notes": ["Our DFT code strained the relaxed crystal, in PBE."], "structure": {"cell": {"a": 5.987}, "sites": [["Mn", "4a", 0, 0, 0], ["S", "8c", 0.398, 0.398, 0.398]], "relaxed_in": "PBE", "starting_structure": "a measured one from the Crystallography Open Database"}, "values": {"bulk_modulus_in_GPa": 46, "shear_modulus_in_GPa": 37, "Young's_modulus_in_GPa": 87}, "notes_on_the_results": {"notes": ["Elastic constants in GPa (atoms relaxed under strains of about 1%, averaged over magnetic domains): C₁₁ = 98.7, C₁₂ = 19.7, C₄₄ = 35.0.", "A polycrystal, by Hill's mean: bulk modulus 46.1 GPa, shear modulus 36.8 GPa, Young's modulus 87.1 GPa, Poisson's ratio 0.18."]}, "run_times": {"this_calculation": ["Our DFT code, PBE relaxation in a fixed cell for the elastic constants, 7 runs (24 atoms, 500 k-points, spin-polarised): from 3.0 min (3 steps) to 8.0 min (5 steps) on 16 vCPUs, summing to 36 min."]}}